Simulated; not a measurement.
{"formula": "SrP3", "space_group": "C2/m", "property": "plasma frequency and Fermi velocity", "method": {"name": "r²SCAN", "program": "The DFT code and BoltzTraP2 26.3.1", "known_error": "In our tests on 28 metals, its plasma frequencies missed the measured ones by 13% in the median and were mostly too high, most of all in the magnets Fe and FeSn, at 1.7 and 2.6 times the measured."}, "notes": ["The remaining notes are on the crystal's structure and ground state.", "The measured crystal that matches it was made under high pressure, and may be only metastable at normal pressure."], "caution": "Some of these results are doubtful; see the notes after them.", "values": {"plasma_frequency_eV": null, "rms_fermi_velocity_1e5_m_per_s": null, "resistivity_times_mean_free_path_1e-16_ohm_m2": null}, "structure": {"cell": {"a": 9.2, "b": 7.342, "c": 5.748, "beta": 113.32}, "sites": [["Sr", "4i", 0.1624, 0, 0.3545], ["P", "4i", 0.4874, 0, 0.1884], ["P", "8j", 0.1406, 0.2462, 0.8216]], "relaxed_in": "r²SCAN", "starting_structure": "a measured one from the Crystallography Open Database"}, "ground_state": {"method": "r²SCAN", "program": "dft", "energy_above_hull_meV_per_atom": 0, "magnetic_order": "none"}, "notes_on_the_results": {"notes": ["BoltzTraP2 interpolated the bands from 2480 irreducible k-points. The sums over the Fermi surface are at 300 K, without spin–orbit coupling. The plasma frequency is Drude's, unscreened. All electrons are taken to have one mean free path λ, which isn't calculated. Correlations that make electrons heavier are left out. The figures below failed a check, so they are only a guide, and aren't given as values.", "The plasma frequency is 0.31 eV along b, 0.17 at 29° from c and 0.14 at 29° from the normal to the bc plane, with a root mean square of 0.22. The root-mean-square velocity is 3.12 × 10⁵ m/s.", "The resistivity times λ is 1800 × 10⁻¹⁶ Ω m² along b, 5100 at 27° from a and 8200 at 27° from the normal to the ab plane, with a harmonic mean of 3400. A product of over 999 isn't given as a value, since it is only rough, and the k-mesh's noise can make it far too low.", "With under 0.02 states per eV and atom at the Fermi level the sums are unsure, since the k-meshes may miss or misjudge such small pockets of carriers. The valence and conduction bands overlap by next to nothing, if at all, so the number of carriers depends strongly on the temperature.", "These figures aren't settled: between the two densest k-meshes that were used, the lowest, the middle and the highest plasma frequency differ by 0.01, 0.01 and 0.04 eV, and their root mean square by 12%.", "A plasma frequency under 0.2 eV may be mostly the k-mesh's noise.", "The remaining notes are on the crystal's structure and ground state.", "The ground state's bands, in r²SCAN, touch or overlap only slightly, and that functional can close a real gap."]}, "run_times": {"this_property": ["r²SCAN single point with band energies, 7 runs (8 atoms, 147 k-points): from 4 s (bands at 128 k-points) to 45 s (bands at 2,480 k-points) on 16 vCPUs, summing to 96 s.", "BoltzTraP2, band interpolation and Boltzmann transport, 4 runs (8 atoms, 2 bands): from 2 s (128 irreducible k-points) to 25 s (2,480 irreducible k-points) on 4 vCPUs (Intel Xeon), summing to 36 s.", "Together these used 28 vCPU-minutes."]}}